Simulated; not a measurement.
{"formula": "K2AgMnBr5", "space_group": "Cmc2_1", "property": "refractive index and optical absorption", "method": {"name": "r²SCAN+U+rVV10 by independent particles, moved to HSE06's gap, without excitons, local fields, phonons or spin–orbit coupling", "program": "dft", "known_error": "We have no test on magnets, and in our tests on 54 other crystals with direct gaps over 1.2 eV, it missed the refractive index measured below the gap by 3% on average."}, "notes": ["In a magnet one shift for all transitions is crude, and those within an ion's own shell, which colour many such crystals, are missing.", "The onsets share the error of HSE06's gap. We have no test on such magnets, and in our tests on 44 magnetic insulators of 3d metals HSE06 missed the measured gap by 0.7 eV on average.", "The remaining notes are on the crystal's structure and ground state.", "In our tests on five chlorides and bromides, the gap in r²SCAN with a U was up to 1.5 eV too narrow.", "r²SCAN+U+rVV10 can choose the wrong magnetic order, or give one to a crystal that really has none."], "caution": "The crystal's structure or ground state is in some doubt; see the notes after the results.", "structure": {"cell": {"a": 4.338, "b": 19.233, "c": 12.499}, "sites": [["K", "4a", 0, 0.1076, 0], ["K", "4a", 0, 0.1288, 0.3737], ["Ag", "4a", 0, 0.2277, 0.7018], ["Mn", "4a", 0, 0.4072, 0.1589], ["Br", "4a", 0, 0.0373, 0.7351], ["Br", "4a", 0, 0.3144, 0.3317], ["Br", "4a", 0, 0.2939, 0.0436], ["Br", "4a", 0, 0.3645, 0.6877], ["Br", "4a", 0, 0.4794, 0.983]], "relaxed_in": "r²SCAN+U+rVV10 (U = 1.7 eV on Mn)", "starting_structure": "a calculated one from the Alexandria database"}, "values": {"refractive_index_at_long_wavelengths": 1.84, "electronic_permittivity": 3.37, "refractive_index_at_589_nm": 1.88, "refractive_index_at_589_nm_by_polarisation": {"along a": 1.88, "along b": 1.88, "along c": 1.87}, "birefringence_at_long_wavelengths": 0.011, "birefringence_at_589_nm": 0.013, "abbe_number": 29, "onset_of_direct_absorption_at_1_per_μm_eV": 4.27, "onset_above_band_gap_eV": 0.29, "onset_of_direct_absorption_at_10_per_μm_eV": 4.95, "direct_absorption_at_589_nm_per_μm": 0, "efficiency_of_an_ideal_solar_cell_0.5_μm_thick_by_direct_absorption_percent": 0.0}, "ground_state": {"method": "r²SCAN+U+rVV10", "program": "dft", "energy_above_hull_meV_per_atom": 25, "magnetic_order": "antiferromagnetic"}, "notes_on_the_results": {"notes": ["Every transition is moved up by 0.80 eV, which makes the least direct gap 4.05 eV, as in HSE06. The band gap in HSE06 is 3.98 eV, and without phonons nothing is absorbed between the two.", "The transition across r²SCAN+U+rVV10's least direct gap is forbidden or nearly so: its Kane energy 2|p|²/m is under 0.01 eV. The first transition at that point whose mean Kane energy is 1 eV or more lies 0.53 eV higher.", "Some polarisation reaches 1 per μm at 4.13 eV, and at 4.49 eV all of them do, a spread of 0.36 eV. By axis, it is first reached at 4.36 eV along a, 4.13 eV along b and 4.49 eV along c.", "Up to 11 eV, the mean ε₂, smoothed by 0.1 eV, has a peak of 4.8 at 8.9 eV.", "The remaining notes are on the crystal's structure and ground state.", "The crystal's relaxation moved far from the starting structure."]}, "run_times": {"this_property": ["HSE06 single point with band energies (36 atoms, 6 k-points, bands at 6 k-points, spin-polarised): 3.4 min on 32 vCPUs (Intel Xeon).", "r²SCAN+U+rVV10 single point with independent-particle optics (36 atoms, 40 k-points, 377 bands, k·p interpolation between the k-points, spin-polarised): 6.6 min on 16 vCPUs (Intel Xeon).", "r²SCAN+U+rVV10 single point with independent-particle optics (36 atoms, 40 k-points, 1 k-point for the optics, 97 empty bands, spin-polarised): 2.4 min on 16 vCPUs (Intel Xeon).", "Together these used 4.2 vCPU-hours."]}}